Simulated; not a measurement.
{"formula": "K2HgCdF6", "space_group": "P2_1/c", "property": "effective masses", "method": {"name": "r²SCAN without spin–orbit coupling or phonons, as the bare bands' conductivity masses, averaged over each edge's carriers at 300 K", "program": "The DFT code and BoltzTraP2 26.3.1", "known_error": "In our tests against HSE06 with spin–orbit coupling, r²SCAN's mean masses were 8% off for the electrons of 12 semiconductors and 13% off for the holes of nine, which were mostly too light."}, "notes": ["A carrier's mass is the harmonic mean over directions.", "The distance to the next band is the least at one k-point, among the states within 0.1 eV of the edge.", "Spin–orbit coupling on its heavy atoms can change the masses markedly.", "The remaining notes are on the crystal's structure and ground state.", "The gap of a halide in r²SCAN is typically 25 to 35% too narrow, by our tests."], "structure": {"cell": {"a": 6.11, "b": 6.286, "c": 10.62, "beta": 125.1}, "sites": [["K", "4e", 0.2641, 0.0505, 0.7499], ["Hg", "2a", 0, 0, 0], ["Cd", "2d", 0.5, 0, 0.5], ["F", "4e", 0.1626, 0.0334, 0.2543], ["F", "4e", 0.256, 0.7023, 0.0471], ["F", "4e", 0.3507, 0.2121, 0.05]], "relaxed_in": "r²SCAN", "starting_structure": "a calculated one from the Alexandria database"}, "values": {"electron_mass_mₑ": 0.54, "electron_masses_by_direction_mₑ": {"along b": 0.53, "at 4° from the normal to the ab plane": 0.54, "at 4° from a": 0.55}, "electron_density_of_states_mass_mₑ": 0.53, "effective_density_of_conduction_states_at_300_K_per_cm3": 9.7e+18, "conduction_bottom_at": "Γ", "distance_to_the_next_conduction_band_eV": 1.57, "hole_mass_mₑ": 1.3, "hole_masses_by_direction_mₑ": {"normal to the ab plane": 1.1, "along b": 1.4, "along a": 1.5}, "hole_density_of_states_mass_mₑ": 6.4, "effective_density_of_valence_states_at_300_K_per_cm3": 4.1e+20, "valence_top_at": "Γ", "distance_to_the_next_valence_band_eV": 0.0}, "ground_state": {"method": "r²SCAN", "program": "dft", "energy_above_hull_meV_per_atom": 4, "magnetic_order": "none"}, "run_times": {"this_property": ["r²SCAN single point with band energies, 6 runs (20 atoms, 36 k-points): from 13 s (bands at 48 k-points) to 28 s (bands at 320 k-points) on 16 vCPUs (Intel Xeon), summing to 2.0 min.", "BoltzTraP2, band interpolation and Boltzmann transport (20 atoms, 4 bands, 762 irreducible k-points): 19 s on 4 vCPUs (Intel Xeon).", "Together these used 33 vCPU-minutes."]}}